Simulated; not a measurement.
{"formula": "BaHCl", "space_group": "P4/nmm", "property": "lattice thermal conductivity", "of": {"temperature_K": 600}, "method": {"name": "the phonons' Boltzmann equation with three-phonon, four-phonon and isotope scattering, and wave-like tunnelling between branches, on forces from r²SCAN", "program": "The DFT code, phono3py 4.13 and FourPhonon 1.3, with our own scripts for the force constants", "known_error": "In our tests near 300 K, some in PBEsol, crystals that were too anharmonic for this method or had imaginary modes came out at 0.3 to 4 times the measured value."}, "notes": ["Wavevectors q are in the reciprocal axes of the conventional cell.", "The remaining notes are on the crystal's structure and ground state.", "The gap in r²SCAN is typically 20 to 30% too narrow, by our tests."], "caution": "Some of these results are doubtful; see the notes after them.", "values": {"conductivity_W_per_m_K": null}, "structure": {"origin_choice": 2, "cell": {"a": 4.401, "c": 7.233}, "sites": [["Ba", "2c", 0.25, 0.25, 0.2075], ["H", "2a", 0.75, 0.25, 0], ["Cl", "2c", 0.25, 0.25, 0.654]], "relaxed_in": "r²SCAN", "starting_structure": "a measured one from the Crystallography Open Database"}, "ground_state": {"method": "r²SCAN", "program": "dft", "energy_above_hull_meV_per_atom": 0, "magnetic_order": "none"}, "notes_on_the_results": {"notes": ["The conductivity isn't settled, since in displacements as large as thermal motion's at 600 K the cubic forces are 30.0% of the harmonic ones, and we trust force constants of the lattice at rest only up to 30%. Its phonons' widths are on average 7.8% of their frequencies. The fitted force constants give no imaginary phonon.", "The solution itself came to 1.61 W/(m K), as a mean over directions. That and the figures below may be far off, and count as no values. In our tests, crystals that were too anharmonic mostly came out at 0.4 to 0.9 times their measured conductivities, but CuI at 4 times. The force constants were fitted to the forces in 108 randomly displaced supercells, with Born charges found by perturbation theory with r²SCAN.", "By direction, the solution came to 1.82 W/(m K) in the plane of a and b, and 1.19 along c.", "The heat capacity is 1.62 MJ/(m³ K). In displacements as large as classical thermal motion's, the cubic forces are 30% of the harmonic ones. The strongest bonds set that figure, which says little of a loosely held atom. Over all the modes, most of which carry little heat, the phonons' widths are on average 7.8% of their frequencies. Four-phonon collisions make 16% of the scattering of those that carry the heat.", "Half of the heat is carried by phonons below 56 cm⁻¹, and nine tenths below 104, in a spectrum that reaches 998 and whose widest gap runs from 192 to 718. Half is carried by free paths of over 7.0 nm, in modes that hold 3.3% of the heat capacity. Half is carried by phonons that are faster than 1.9 km/s, and half by those that live longer than 3.8 ps. These medians follow whichever modes still carry the heat, so more scattering can raise them.", "By frequency, in steps of 20 cm⁻¹ from zero, the shares of the heat are 10, 23, 22, 20, 14, 6 and 2%, with 4% above 140. By branch, counted from the lowest at each wavevector, the first 6 carry 23, 26, 26, 7, 9 and 3%, and the other 12 together 6%.", "These are the 8 modes with the largest shares of the heat on this mesh of 2,025 wavevectors, each with its number of equivalent wavevectors, its frequency, speed and lifetime, and their joint share: branch 3 at q = (1/15, 0, 0), ×4, 20 cm⁻¹, 4.0 km/s, 34 ps, 3.9%; branch 3 at q = (1/15, 0, 1/9), ×8, 27 cm⁻¹, 3.8 km/s, 14 ps, 2.6%; branch 2 at q = (1/15, 1/15, 0), ×4, 17 cm⁻¹, 2.3 km/s, 67 ps, 2.3%; branch 2 at q = (1/15, 1/15, 1/9), ×8, 20 cm⁻¹, 2.3 km/s, 29 ps, 1.8%; branch 1 at q = (1/15, 0, 1/9), ×8, 14 cm⁻¹, 1.9 km/s, 36 ps, 1.6%; branch 1 at q = (1/15, 0, 0), ×4, 11 cm⁻¹, 2.2 km/s, 39 ps, 1.4%; branch 3 at q = (0, 0, 1/9), ×2, 17 cm⁻¹, 3.4 km/s, 32 ps, 1.3%; branch 3 at q = (2/15, 1/15, 1/9), ×16, 48 cm⁻¹, 3.6 km/s, 4.0 ps, 1.0%. The modes nearest Γ also stand for the longer waves that the mesh misses, so their shares, and those of the lowest frequencies, depend on the mesh. The four-phonon rates are sampled at random, so the lifetime and share of a mode that is scattered mostly that way can be far off.", "It would be 23% higher without four-phonon scattering, the same with one isotope of each element, and 1% lower by relaxation times, which treat every collision as resisting the flow. Tunnelling between modes gives 9% of it, or 0.15 W/(m K), which is left out of the shares of the heat above. Our own correction for the longest sound waves, which phono3py's mesh samples poorly, gives 7% of the conductivity. In grains of 100 nm, whose walls scatter every phonon, it is 1.38 W/(m K), or 86% as much. That includes 0.15 W/(m K) of tunnelling, which was calculated again with the walls' scattering added to the modes' widths. Of the heat in those grains, tunnelling aside, half is carried below 61 cm⁻¹ and nine tenths below 107, and the lowest three branches carry 71%. With tunnelling, the conductivity within such a grain is 1.56 W/(m K) along a, 1.56 along b and 1.01 along c. Tunnelling isn't calculated again for the mean values without four-phonon scattering and with one isotope of each element, but is held at 0.15 W/(m K).", "By the fitted force constants, the lowest optical mode at Γ is 78 cm⁻¹, moving the atoms mostly perpendicular to c, with 90% of its kinetic energy on Ba; and the lowest mode of the waves that double the cell, at Z, is 37 cm⁻¹, moving the atoms mostly perpendicular to c, with 89% of its kinetic energy on Ba and 10% on Cl. Under 40 cm⁻¹ the fit can be off by tens of cm⁻¹, and can hide a weak instability. A mode can be low because its atoms are heavy, so these shares needn't show which atom is held most loosely.", "At 600 K its phonons are strongly damped. Heat then also shifts their frequencies, which is left out, and can change the value by a third or more. Hydrogen's zero-point motion is large, and its effect on the force constants is left out. In our test, r²SCAN gave LiH 1.5 times its measured conductivity, and NaH 3 times a pressed pellet's.", "A separate calculation of its harmonic spectrum, by frozen waves, found no imaginary mode at its own wavevectors."]}, "run_times": {"this_property": ["Drawing of randomly displaced supercells: 1 s on 4 vCPUs (Intel Xeon).", "r²SCAN single point, 112 runs: from 6 s (24 atoms, 4 k-points) to 25 s (30 atoms, 2×2×2 k-mesh) on 4 vCPUs, summing to 21 min.", "r²SCAN DFPT permittivity and Born charges with their ground state (6 atoms, 64 k-points, further k-points of its own for the field's response): 10 s on 4 vCPUs (AMD EPYC).", "phono3py and FourPhonon, phonon Boltzmann transport with three-phonon scattering and randomly sampled four-phonon processes, after a fit of force constants to given forces (6 atoms, 2,025 three-phonon q-points): 3.8 min on 16 vCPUs (AMD EPYC).", "Together these used 2.4 vCPU-hours."]}}